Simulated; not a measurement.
{"formula": "KAmS2", "space_group": "R-3m", "property": "plasma frequency and Fermi velocity", "method": {"name": "r²SCAN+rVV10", "program": "The DFT code and BoltzTraP2 26.3.1", "known_error": "In our tests on 28 metals, its plasma frequencies missed the measured ones by 13% in the median and were mostly too high, most of all in the magnets Fe and FeSn, at 1.7 and 2.6 times the measured."}, "notes": ["BoltzTraP2 interpolated the bands from 512 irreducible k-points. The sums over the Fermi surface are at 300 K, without spin–orbit coupling. The plasma frequency is Drude's, unscreened. All electrons are taken to have one mean free path λ, which isn't calculated. Correlations that make electrons heavier are left out.", "In reality an actinide's 5f bands are much changed by spin–orbit coupling and by correlation, which are left out, so these figures are only a rough guide wherever those bands reach the Fermi level.", "These are the figures of the magnetic order that is given, and can change much with that order.", "The remaining notes are on the crystal's structure and ground state.", "Nearly all the compounds of Am from which the hull is built are copies of like elements' compounds, so a missing competing phase is likelier than usual.", "A partly filled 5f shell has several states in r²SCAN, and a calculation can end in one that is up to 0.1 eV per atom above the lowest, with another gap and another ranking of the magnetic orders. In our tests against measurement, r²SCAN bound trivalent americium too weakly, by about 0.8 eV for each Am atom, and tetravalent by 0.4. So it can make americium divalent where it really isn't.", "The ground state's moments on americium are the spins alone, without the orbital moments that spin–orbit coupling brings. In trivalent americium, the usual kind, the orbital moment cancels the spin, so americium may really have no moment.", "r²SCAN puts the filled 5f levels of americium too high and the empty ones too low, which can close a gap, and then makes its magnetic order unreliable.", "r²SCAN+rVV10 can give a metal moments that are too large, or that the real one lacks, and can choose the wrong order."], "caution": "The crystal's structure or ground state is in some doubt; see the notes after the results.", "structure": {"cell": {"a": 4.146, "c": 21.493}, "sites": [["K", "3a", 0, 0, 0], ["Am", "3b", 0, 0, 0.5], ["S", "6c", 0, 0, 0.2347]], "relaxed_in": "r²SCAN+rVV10", "starting_structure": "a guess, made by putting other elements into another crystal's structure, with its cell estimated from like compounds, by learned potentials and a fit to DFT's volumes"}, "values": {"plasma_frequency_eV": 1.43, "rms_fermi_velocity_1e5_m_per_s": 1.86, "resistivity_times_mean_free_path_1e-16_ohm_m2": 51.3, "lowest_plasma_frequency_eV": 0.39, "highest_plasma_frequency_eV": 1.73, "resistivity_times_mean_free_path_along_best_axis_1e-16_ohm_m2": 36.0, "resistivity_times_mean_free_path_along_worst_axis_1e-16_ohm_m2": 336, "spin_polarisation_of_current_percent": 100}, "ground_state": {"method": "r²SCAN+rVV10", "program": "dft", "energy_above_hull_meV_per_atom": 0, "magnetic_order": "ferromagnetic", "kind_of_order_is_decided_in_this_method": false}, "notes_on_the_results": {"notes": ["The plasma frequency is 1.73 eV in the ab plane and 0.39 along c, with a root mean square of 1.43.", "The resistivity times λ is 36.0 × 10⁻¹⁶ Ω m² in the ab plane and 336 along c, with a harmonic mean of 51.3.", "The mean plasma frequency is 1.43 eV for the majority spin and 0.00 eV for the minority spin, which add in squares. In these sums the two spins have 0.60 and 0.00 states per eV and atom. With one relaxation time, the current's spin polarisation is 100%, in favour of the majority spin.", "The remaining notes are on the crystal's structure and ground state.", "The magnetic order is undecided, since the lowest states are too close to rank with confidence."]}, "run_times": {"this_property": ["r²SCAN+rVV10 single point with band energies, 5 runs (4 atoms, 2,048 k-points, spin-polarised): from 22 s (bands at 320 k-points) to 28 s (bands at 512 k-points) on 16 vCPUs (AMD EPYC), summing to 2.1 min.", "BoltzTraP2, band interpolation and Boltzmann transport, 3 runs (4 atoms, 3 bands): from 3 s (98 irreducible k-points) to 4 s (512 irreducible k-points) on 4 vCPUs (Intel Xeon), summing to 10 s.", "Together these used 34 vCPU-minutes."]}}